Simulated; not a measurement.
{"formula": "La3InS6", "space_group": "P2_12_12", "property": "surface energy and band edges", "of": {"face": "(1 1 0)", "terminations": ["S, with LaS at 0.39 Å beneath it as cut", "S, with In2S2 at 0.16 Å beneath it as cut"]}, "method": {"name": "r²SCAN on a slab", "program": "dft"}, "notes": ["The cut breaks 11.1 La–S (2.90 to 3.15 Å) and 2.2 In–S (2.45 to 2.50 Å) bonds per nm², for the two new faces together.", "The slab's two sides differ, so its energy and stress are their means, and any pair of numbers is in the order of the terminations.", "The slab is bare and stoichiometric. A learned potential (PET-OMat) chose its cut.", "The remaining notes are on the crystal's structure and ground state.", "The gap in r²SCAN is typically 20 to 30% too narrow, by our tests."], "caution": "Some of these results are doubtful; see the notes after them.", "values": {"mean_surface_energy_J_per_m2": null, "ionisation_energy_eV": null, "electron_affinity_eV": null}, "structure": {"cell": {"a": 14.012, "b": 17.003, "c": 4.09}, "sites": [["La", "4c", 0.0355, 0.2203, 0.2474], ["La", "4c", 0.1914, 0.6421, 0.2463], ["La", "4c", 0.2486, 0.3899, 0.2427], ["In", "2a", 0, 0, 0.9244], ["In", "2b", 0, 0.5, 0.7462], ["S", "4c", 0.0193, 0.3984, 0.2461], ["S", "4c", 0.103, 0.912, 0.2628], ["S", "4c", 0.1058, 0.1068, 0.7489], ["S", "4c", 0.114, 0.7432, 0.7476], ["S", "4c", 0.1767, 0.2823, 0.7447], ["S", "4c", 0.1861, 0.5168, 0.7459]], "relaxed_in": "r²SCAN", "starting_structure": "a measured one from the Crystallography Open Database", "slab": {"atoms": 80, "thickness_A": 21.6, "surface_cell": {"a": 4.09, "b": 22.03, "gamma": 90.0}}}, "ground_state": {"method": "r²SCAN", "program": "dft", "energy_above_hull_meV_per_atom": 0, "magnetic_order": "none"}, "notes_on_the_results": {"notes": ["As cut, the slab has an electric field inside, from a polar cut or from charge that passes between its sides, and it wasn't relaxed. Another termination of this face needn't have one. Such a field tilts a slab's levels, and makes its energy depend on its thickness. So its figures are unreliable, and none is given as a value."], "on_the_method": {"known_error": "None applies, since it gives no value."}}, "run_times": {"this_property": ["The learned potential PET-OMat, first guess at the structure, which DFT may not use (40 atoms): 11 s on 4 vCPUs (AMD EPYC).", "The learned potential PET-OMat, screening and relaxations of candidate slabs, 5 runs: from 96 s (at most 128 atoms, 1 face) to 8.1 min (at most 128 atoms, 12 faces) on 16 vCPUs, summing to 16 min.", "r²SCAN relaxation in a fixed cell, 5 runs (4 k-points, cell with vacuum): from 32 s (40 atoms, 5 steps) to 4.4 min (160 atoms, 7 steps) on 16 vCPUs (AMD EPYC), summing to 10 min.", "r²SCAN single point, 19 runs: from 19 s (40 atoms, 20 k-points) to 6.4 min (80 atoms, 42 k-points, cell with vacuum) on 16 vCPUs (AMD EPYC), summing to 34 min.", "r²SCAN single point (40 atoms, 15 k-points): 40 s on 4 vCPUs (AMD EPYC).", "r²SCAN single point, 3 runs (cell with vacuum): from 6.0 min (120 atoms, 28 k-points) to 8.3 min (160 atoms, 21 k-points) on 32 vCPUs (AMD EPYC), summing to 20 min.", "r²SCAN single point with band energies, 3 runs: from 21 s (40 atoms, 24 k-points, bands at 1 k-point) to 7.0 min (160 atoms, 6 k-points, bands at 14 k-points, cell with vacuum) on 16 vCPUs (AMD EPYC), summing to 11 min.", "r²SCAN single point with band energies (40 atoms, 10 k-points, bands at 1 k-point): 38 s on 4 vCPUs (AMD EPYC).", "HSE06 single point (40 atoms, 6 k-points): 37 s on 32 vCPUs (AMD EPYC).", "HSE06 single point (80 atoms, 2 k-points, cell with vacuum): 2.5 min on 16 vCPUs (AMD EPYC).", "Together these used 31 vCPU-hours.", "These runs were for 6 cuts of its faces together."]}}